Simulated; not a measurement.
{"formula": "ZrPd5Zn4", "space_group": "P4/mmm", "property": "orbital make-up of the electronic states", "method": {"name": "r²SCAN, with Löwdin's projections of the states", "program": "our DFT code", "known_error": "In our tests on 61 crystals, our DFT code and VASP agreed within 0.05 eV on a centre and 1 point on a share nine times in ten, but another choice of orbitals often changes a share by 10 to 60% of itself, and typically moves a centre by 0.1 eV, or by 0.3 for an early metal's d and 0.7 for a metal's p."}, "notes": ["Our DFT code projects the states on free atoms' orbitals, made orthogonal by Löwdin's method, and our own script averages over energy, so counts and shares are approximate.", "A shell's centre is the mean energy of the middle 80% of its filled states, over all its element's atoms, and its marks are the means around their 10% and 90% points. Its count includes its share of the bonds, so a formally empty shell has one too.", "In our tests against measurement (in arXiv:1505.05245 and arXiv:2007.11150), r²SCAN put the d states of Zn and Cd 1.6 to 3.2 eV too high.", "Energies are from the Fermi level, and states are counted down to −12 eV, or −17 for Zr 4d and Zn 3d. A shell may have gaps between its marks, so its centre is a mean and needn't be a level. Weight in a distant band can pull a mark far out, and the centre too.", "Densities of states are of both spins, and are converged to about 5%, except beside narrow peaks and in dips. Those at the Fermi level are averaged over about 0.1 eV, so beside a steep edge they take in its tail."], "caution": "Some of these results are doubtful; see the notes after them.", "values": {"filled_shells": {"Zr 4d": {"electrons_per_atom": 3.0, "centre_eV": -2.19, "lower_mark_eV": -4.6, "upper_mark_eV": -0.3}, "Pd 4d": {"electrons_per_atom": 9.5, "centre_eV": -3.42, "lower_mark_eV": -5.4, "upper_mark_eV": -2.1}, "Zn 3d": {"electrons_per_atom": 10.0, "centre_eV": -7.5, "lower_mark_eV": -7.8, "upper_mark_eV": -6.6}}, "states_at_the_fermi_level_per_eV_per_atom": 0.37, "mean_states_per_eV_per_atom_in_ranges_from_the_fermi_level": {"−1.5 to 0 eV": 0.34, "−0.3 to 0 eV": 0.39, "0 to 0.3 eV": 0.39, "0 to 1.5 eV": 0.41}, "shares_at_the_fermi_level_percent": {"Pd 4d": 28, "Zr 4d": 26, "Zn 3d": 1, "the rest": 46}, "states_at_the_fermi_level_per_eV_per_atom_of_its_element": {"Zr 4d": 0.97, "Pd 4d": 0.2, "Zn 3d": 0.006}}, "structure": {"cell": {"a": 3.033, "c": 16.045}, "sites": [["Zr", "1a", 0, 0, 0], ["Pd", "1d", 0.5, 0.5, 0.5], ["Pd", "2h", 0.5, 0.5, 0.1225], ["Pd", "2h", 0.5, 0.5, 0.3124], ["Zn", "2g", 0, 0, 0.2167], ["Zn", "2g", 0, 0, 0.4059]], "relaxed_in": "r²SCAN", "starting_structure": "a calculated one from the Alexandria database"}, "ground_state": {"method": "r²SCAN", "program": "our DFT code", "energy_above_hull_meV_per_atom": 35, "magnetic_order": "antiferromagnetic", "kind_of_order_is_decided_in_this_method": false}, "notes_on_the_results": {"notes": ["Within 1.5 eV of the Fermi level the density of states, per eV and atom and averaged over about 0.1 eV, is highest (0.48) at +0.75 eV. Within 1.5 eV of the Fermi level it is lowest (0.24) at −1.30 eV.", "The rest of the states lies in shells that aren't named, such as most elements' outer s, or in no orbital, as between the atoms. At the Fermi level it is so large that the named shells are a poor description. Most metals' empty p shells aren't projected on, so their neighbours' counts and shares take in part of that weight.", "The remaining notes are on the crystal's structure and ground state.", "The magnetic order is undecided, since the lowest states are too close to rank with confidence. DFT often gives a metal weak moments that the real one lacks, so this one's may not be real."]}, "run_times": {"this_property": ["Our DFT code, r²SCAN single point with density of states, 2 runs (20 atoms, 432 k-points, 1,452-point k-mesh for the density of states, spin-polarised): 98 s to 2.0 min each on 16 vCPUs (AMD EPYC)."]}}